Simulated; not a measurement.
{"formula": "CaRhAs2", "space_group": "Pnma", "property": "optical response and colour of a metal", "method": {"name": "r²SCAN", "program": "dft", "known_error": "In our tests on 21 metals, its reflectance near 633 nm missed the measured one by 4 percentage points in the median, but by 19 to 28 in copper, TiN and AuAl₂, and in an earlier test by 38 in VN."}, "notes": ["The spectrum is that of independent particles, without local fields or spin–orbit coupling. The free electrons' damping isn't calculated, but taken as 0.1 eV. The transitions between bands are smeared by 0.1 eV, and their lifetimes, which would smooth peaks and dips, are left out.", "A reflectance is a flat surface's at normal incidence, and the colour is that of its mirror reflection in daylight. They and ε are means over polarisations. The film is free-standing and has that mean ε, and the sunlight is AM1.5G. The sphere is far smaller than the wavelength, and a value for a range is a mean over photon energy.", "The lowest plasmon is taken as the first energy at which ε₁ rises through zero with an ε₂ under 2, or under 5 if that zero is sharp. The strongest peak of energy loss can lie far higher. Over 8 eV ε₁ often grazes zero, so the plasmon can be many eV wide, and another zero could have counted. Its energy hasn't been tested against measurement."], "structure": {"cell": {"a": 20.088, "b": 3.965, "c": 4.071}, "sites": [["Ca", "4c", 0.115, 0.25, 0.2111], ["Rh", "4c", 0.2509, 0.25, 0.7145], ["As", "4c", 0.0039, 0.25, 0.6966], ["As", "4c", 0.3202, 0.25, 0.214]], "relaxed_in": "r²SCAN", "starting_structure": "a calculated one from the Alexandria database"}, "values": {"unscreened_plasma_energy_of_free_electrons_eV": 3.05, "least_unscreened_plasma_energy_over_polarisations_eV": 1.29, "polarisation_of_plasmon_and_onset": "along c", "lowest_plasmon_eV": 16.46, "interband_onset_eV": null, "reflectance_percent": {"450 nm": 45, "550 nm": 48, "633 nm": 44, "650 nm": 43}, "permittivity_at_633_nm": {"ε1": 8.2, "ε2": 15}, "interband_ε2": {"0.5 eV": 20, "0.75 eV": 15, "1 eV": 23, "1.25 eV": 20, "1.5 eV": 14, "2 eV": 15, "3 eV": 13, "5 eV": 6.7}, "colour_CIELAB": {"L*": 74, "a*": -3, "b*": 2, "C*": 4}, "sunlight_absorbed_by_an_opaque_piece_percent": 53, "daylight_through_a_10_nm_film_percent": 26, "width_of_hyperbolic_range_eV": 0.02, "absorption_of_a_small_sphere_in_water_um2_per_um3": {"400 to 700 nm": 14, "700 to 1350 nm": 6.3}, "mean_interband_ε2_from_800_to_2500_nm": 18}, "ground_state": {"method": "r²SCAN", "program": "dft", "energy_above_hull_meV_per_atom": 52, "magnetic_order": "none"}, "notes_on_the_results": {"notes": ["The free electrons' plasma energy is 3.05 eV (1.3 along a, 3.6 along b and 3.7 along c). The plasmon is given for light polarised along c, where the crystal conducts best. That polarisation's ε₁ first rises through zero at 0.77 eV, but with an ε₂ of 16 that is too damped to count as a plasmon. The lowest zero that is sharp, or has little loss, is the plasmon at 16.46 eV. By axis, the lowest plasmons are: 7.53 eV (a zero at 0.37 eV is too damped) along a, none under 8 eV (a zero at 0.80 eV is too damped) along b and none under 8 eV (a zero at 0.77 eV is too damped) along c.", "Up to 8 eV, the mean ε₂ of the transitions between bands has local peaks of 23 at 1.0 eV, 18 at 2.2 eV and 7.5 at 5.5 eV. For light polarised along c, the ε₂ of the transitions between bands is already over 1 at 0.3 eV, the lowest energy that is looked at, so no onset is given. A clear window, in which it stays under 1 just above the plasmon, is looked for only where the plasmon lies under 5 eV.", "At 633 nm, by axis, ε is 6.4 + 10i along a, 5.1 + 21i along b and 13 + 14i along c. Depending on the polarisation, it reflects 37% along a, 51% along b and 43% along c, a contrast of 14 points.", "The absorption of a small sphere of it in water has no strong, clear peak between 0.5 and 5 eV, but rises to 61 μm² per μm³ by 5 eV. The sphere's plasmon needs ε₁ near −3.5 and a small ε₂.", "From 2.26 eV to 5.78 eV, ε₁ is negative for one polarisation and positive for another, and that is the widest of several such stretches. But to count as hyperbolic it has to be larger in size than ε₂ in both, and no such range is 0.05 eV wide. Within that stretch it comes nearest at 4.07 eV, where ε is 4.6 + 7.7i along a, −4.6 + 7.6i along b and −3.8 + 8.5i along c."]}, "run_times": {"this_property": ["r²SCAN single point with independent-particle optics (16 atoms, 216 k-points, 108-point k-mesh for the optics, 249 bands, k·p interpolation between the k-points): 86 s on 16 vCPUs (AMD EPYC)."]}}